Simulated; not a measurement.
{"formula": "K3Y3TiS8", "space_group": "R-3m", "property": "band gap", "method": {"name": "HSE06, without phonons or spin–orbit coupling, but for the values that name the coupling", "program": "dft", "known_error": "In our tests on 150 semiconductors to which it gave 1 to 4 eV, HSE06 missed the measured gap by 0.3 eV on average, and was up to about 1 eV too narrow in ionic ones."}, "values": {"band_gap_eV": 2.27, "gap_type": "direct", "valence_top_at": "Γ", "conduction_bottom_at": "Γ", "least_direct_gap_eV": 2.27, "band_gap_with_spin_orbit_eV": 2.24}, "structure": {"cell": {"a": 7.799, "c": 22.168}, "sites": [["K", "9d", 0.5, 0, 0.5], ["Y", "9e", 0.5, 0, 0], ["Ti", "3a", 0, 0, 0], ["S", "6c", 0, 0, 0.265], ["S", "18h", 0.1528, 0.8472, 0.0635]], "relaxed_in": "r²SCAN+rVV10", "starting_structure": "a calculated one from the Alexandria database"}, "ground_state": {"method": "r²SCAN+rVV10", "program": "dft", "energy_above_hull_meV_per_atom": 39, "band_gap_eV": 1.53, "magnetic_order": "none"}, "notes_on_the_results": {"notes": ["The gap with spin–orbit coupling is HSE06's, less the 0.03 eV that the coupling takes from the gap in r²SCAN on this structure."]}, "run_times": {"this_property": ["HSE06 single point with band energies (15 atoms, 25 k-points, bands at 3 k-points): 25 s on 16 vCPUs (Intel Xeon).", "r²SCAN single point, 2 runs (15 atoms): 11 s (25 k-points) and 14 s (100 k-points) on 4 vCPUs (Intel Xeon).", "r²SCAN single point with band energies (15 atoms, 25 k-points, bands at 38 k-points): 6 s on 16 vCPUs (Intel Xeon).", "r²SCAN single point with band energies (15 atoms, 25 k-points, bands at 3 k-points): 12 s on 4 vCPUs (Intel Xeon).", "r²SCAN+SOC single point with band energies (15 atoms, 25 k-points, with a search for the band edges over many further k-points): 15 s on 16 vCPUs (Intel Xeon).", "Together these used 15 vCPU-minutes.", "Of these, the runs added for a study of the band edges with spin–orbit coupling (methods run: r²SCAN, r²SCAN+SOC) used 8.1 vCPU-minutes.", "A calculation may also rest on runs that weren't added for it."]}}